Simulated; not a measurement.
{"formula": "AgNiTc2O8", "space_group": "C2/m", "property": "electric field gradients and quadrupole couplings", "method": {"name": "r²SCAN+U (U = 2.4 eV on Ni)", "program": "our DFT code", "known_error": "In our tests on 74 crystals, none a known magnet or with a U, 83 quadrupole couplings lay typically 10% from the measured ones, but small ones can be far off, and in four salts with nearly degenerate d orbitals Fe's Mössbauer splittings were mostly 1.6 to 3 times too large."}, "notes": ["The gradients are for atoms at rest. Vzz is the tensor's principal value of largest size. A coupling is the size of eQVzz/h, for the isotope's tabulated quadrupole moment Q (Stone, IAEA, INDC(NDS)-0833, 2021). A site's number counts its element's sites in the structure's order.", "The gradient at Ni is less sure than the known error says. In our repeats of gradients over 0.3 × 10²¹ V/m² that passed our other checks, our DFT code's and VASP's sizes differed by over a quarter at 17 of 48 sites of Ni and 12 of 44 of Ir, against 4% of all others.", "The gradients are those of the magnetic state, whose order, uneven filling of the orbitals or slight distortion can give a site a gradient or an asymmetry that the structure's symmetry forbids. Where it makes a site's atoms differ, the largest is given. An NQR line leaves out the hyperfine field of that order, which would split it.", "The remaining notes are on the crystal's structure and ground state.", "r²SCAN+U can choose the wrong magnetic order, or give one to a crystal that really has none.", "With a U, an order of the d orbitals can distort a crystal far more than it really does."], "caution": "Some of these results are doubtful; see the notes after them.", "structure": {"cell": {"a": 8.769, "b": 5.743, "c": 6.892, "beta": 90.78}, "sites": [["Ag", "2a", 0, 0, 0], ["Ni", "2c", 0, 0, 0.5], ["Tc", "4i", 0.3568, 0, 0.2704], ["O", "4i", 0.2254, 0, 0.4562], ["O", "4i", 0.259, 0, 0.0528], ["O", "8j", 0.0286, 0.2489, 0.7125]], "relaxed_in": "r²SCAN+U (U = 2.4 eV on Ni)", "starting_structure": "a calculated one from the Alexandria database"}, "values": {"sites": {"Ag": {"Vzz_1e21_V_per_m2": 3.89, "asymmetry": 0.13}, "Ni": {"Vzz_1e21_V_per_m2": -1.57, "asymmetry": 0.45, "isotope": "61Ni", "quadrupole_coupling_size_MHz": 6.14, "highest_NQR_line_MHz": 3.17}, "Tc": {"Vzz_1e21_V_per_m2": -5.17, "asymmetry": 0.73, "isotope": "99Tc", "quadrupole_coupling_size_MHz": 16.1, "highest_NQR_line_MHz": 2.57}, "O1": {"Vzz_1e21_V_per_m2": 5.07, "asymmetry": 0.34, "Vzz_axis": "towards a neighbouring Tc", "isotope": "17O", "quadrupole_coupling_size_MHz": 3.14, "highest_NQR_line_MHz": 0.92}, "O2": {"Vzz_1e21_V_per_m2": -4.49, "asymmetry": 0.94, "Vzz_axis": "along b", "isotope": "17O", "quadrupole_coupling_size_MHz": 2.78, "highest_NQR_line_MHz": 0.742}, "O3": {"Vzz_1e21_V_per_m2": 4.85, "asymmetry": 0.3, "Vzz_axis": "towards a neighbouring Tc", "isotope": "17O", "quadrupole_coupling_size_MHz": 3.0, "highest_NQR_line_MHz": 0.885}}}, "ground_state": {"method": "r²SCAN+U", "program": "our DFT code", "energy_above_hull_meV_per_atom": 58, "magnetic_order": "ferromagnetic"}, "notes_on_the_results": {"notes": ["By Löwdin's projections, O1's p orbital along the axis of Vzz holds 1.49 electrons, and the two across it 1.66 each on average; O2's p orbital along the axis of Vzz holds 1.66 electrons, and the two across it 1.54 each on average; O3's p orbital along the axis of Vzz holds 1.51 electrons, and the two across it 1.68 each on average. These counts move charge from anions to cations, so they compare only between sites with like neighbours, and to about 0.03 electron. In our tests an imbalance of under 0.2 electron followed the gradient poorly.", "At Ag, Ni and Tc, a coarser mesh of k-points may change the gradient by up to a quarter, or by 0.04 × 10²¹ V/m² where it is small.", "Where the asymmetry is near 1, Vzz's sign and axis say little.", "The remaining notes are on the crystal's structure and ground state.", "The crystal's relaxation moved far from the starting structure.", "The crystal's relaxation began in space group P-3m1 with 12 atoms in the primitive cell, and didn't keep that symmetry.", "The electrons with a U may settle in several states, and this is the lowest that a search found in this cell.", "The crystal comes out as a metal with its U, which suits insulators: a U favours moments, and an order of charges or orbitals that would open a gap can be missed."]}, "run_times": {"this_property": ["Our DFT code, r²SCAN+U single point with electric field gradients, 2 runs (12 atoms, spin-polarised): 72 s (480 k-points) and 77 s (1,080 k-points) on 16 vCPUs.", "Our DFT code, r²SCAN+U single point (12 atoms, 480 k-points, spin-polarised): 62 s on 16 vCPUs (Intel Xeon).", "Together these used 56 vCPU-minutes."]}}